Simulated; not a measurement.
{"step": "Rh(C2H4)2(acac)* + H* → Rh(C2H4)2* + Hacac*", "covered_by": "H*, 20 in the cell, or 11.2 a nm²", "abbreviations": {"Hacac": "acetylacetone (enol), C5H8O2", "acac": "acetylacetonate, C5H7O2"}, "face": "Rh(211)", "about": "Part of a network of reactions for the thermal atomic layer deposition of Rh on itself. The slab was cut from the crystal at rev-vdW-DF2's lattice (a = 3.811 Å), and is 8.4 Å thick, with its lowest 50% of atoms held. It has (111) terraces three atoms wide, between (100) steps. In rev-vdW-DF2's tests of this slab with Cl, CO and an adatom, a finer k-mesh than the energies' moved an energy of adsorption by up to 0.02 eV (1.3%), a wider cell (where the site was the same) by 0.006 eV (0.4%), and more held layers by 0.03 eV (1.7%), where the percentages are of those energies' mean size. The clean slab has no moment in rev-vdW-DF2, but r²SCAN+rVV10 has a magnetic state that is 2 meV an atom lower, which isn't used.", "method": "Plane-wave PAW DFT in our DFT code. rev-vdW-DF2 made the structures and vibrations, from starts that learned potentials proposed, and r²SCAN+rVV10, optB88-vdW and RPBE are single points on those structures. optB88-vdW is close kin to rev-vdW-DF2, so their agreement shows little. RPBE has no dispersion, so it binds large fragments too weakly, to the slab and to each other. A star marks what is adsorbed. Energies are electronic, with no zero-point energy unless they say so. PET-MAD ran with D3 dispersion. The slab is Rh120, with its lowest 60 atoms held, in a cell of 1.78 nm² by 27.5 Å, with a dipole correction. Its k-mesh is 2×2 shifted for structures and 2×2 shifted for energies, which are extrapolated from a Gaussian smearing of 0.2 eV. Each energy had a search for lower electronic states. rev-vdW-DF2's also tested for a magnet, and the other methods have spin only where it found one. In a bond or a structure the slab's atoms are marked (s) and the layer's (l), and z is from the slab's highest atom under the layer alone. Atoms count as bonded within 1.22 times the sum of their covalent radii plus 0.1 Å, and hollows of different stacking aren't told apart. Wavenumbers are with the slab held still, so by the reduced mass the stretch of a bond to one of its atoms is too low, by up to about half where that atom is much the lighter. The layer is held still too, so the stretch of a heavy atom's bond to one of its light atoms can be several times too low. The layer's copies are spectators, and whatever the equation names is added to them. Every structure has that same count, which stay whole on the slab but are arranged anew, and its energy is taken against the layer alone, as its own search arranged it, which needn't be the lowest way. What is added can squeeze the spectators into the rest of a small cell, which can cost more than on a wide face at this coverage. Only a metal atom that is added, bare or in a complex, may bond to spectators, and not if one of its ligands is their like. Any other bond to one counts as another species, and so as another step. Whether such a layer would form, or last at a process's temperature, isn't tested here. Each reactant and product is at its lowest found, in a cell of its own with the whole layer. But Rh(C2H4)2(acac)* was sought by landing the free molecule, so a lower form may lie behind a barrier. A path may pass through such a form, and the values still count from the given one.", "the_layer_alone_in_rev-vdW-DF2": {"copies_by_their_bonds": {"H to 2 Rh": 10, "H to 3 Rh": 10}}, "search": "The learned potential PET-MAD began 64 scans, tried tops in 32 further arrangements of the spectators, and refined the lowest. DFT tried 2 of its lowest paths, and a lower one may exist. Moves between sites, of the spectators too, are taken to be faster than the step.", "known_errors": ["Against 15 barriers of small molecules on Ru, Rh, Ir and NiAl, derived from measurements (three are those of functionals that match molecular beams, one of them RPBE), the mean absolute error was 0.41 eV (46% of the mean size) in rev-vdW-DF2, 0.50 (55%) in r²SCAN+rVV10, 0.35 (39%) in optB88-vdW and 0.16 (18%) in RPBE. On average rev-vdW-DF2 put the 7 from the gas 0.56 eV (77%) too low, the 5 splittings on the surface 0.29 eV (31%) too low and the 3 recombinations 0.28 eV (22%) too high. In rev-vdW-DF2, 29 differences between them of over 0.2 eV (0.87 on average) were 58% off, and 86% had the right sign. So rev-vdW-DF2 missed our pass mark (0.2 eV and 25%, with differences under 50% off and 85% right in sign). RPBE met it. Trends between faces are barely tested. No measured case had a halogen, a precursor or a large ligand, or was on Mo or a silicide.", "In all 26 whole reactions that were checked against tabulated enthalpies (of metal halides, carbonyls and RuO₄), all four methods put the way from the gaseous precursor to the film too far uphill, by a mean 1.6 to 1.9 eV a molecule (47% to 57% of the mean size). Their spread doesn't show this error, and how it's shared among the steps is unknown.", "That check is of clean faces. Among spectators only two values were checked, water's binding among O on Ru and CO's barrier to burning among O on Rh (with 0.44 of a layer, against the measured 0.5), and the mean absolute error was 0.18 eV (20% of the mean size) in rev-vdW-DF2, 0.33 (37%) in r²SCAN+rVV10, 0.18 (21%) in optB88-vdW and 0.27 (30%) in RPBE. These are too few for a pass.", "A lower arrangement may exist. A fragment that is no step's reactant has seldom had such a start.", "Of 161 random states and tops on covered faces, a search twice as long from another seed found one lower by over 0.1 eV for 29 (18%), by 1.12 eV at most, and only a higher one for 25. It found one for 1 of the 2 that had none.", "In 14 random cases with no spin in the narrower cells, VASP's r²SCAN+rVV10 gave the saddles' heights over their two ends within 0.008 eV of this program's on average (1.0% of their mean size), and 0.04 eV at worst."], "outcome": "On the lowest proposed path DFT couldn't converge this step's saddle, so the barrier is only an estimate, which may be too high or too low. The top is no stationary point: DFT relaxed it with its reacting coordinates held where PET-MAD's path was highest, and with springs on any other bond within the adsorbate that was about to part. ", "in_rev-vdW-DF2": {"apart": {"Rh(C2H4)2(acac)*": "Rh to 1 Rh; C to 1 Rh (×3); O to 1 Rh", "H*": "H to 2 Rh"}, "at_the_top": {"bonds_to_the_slab_Å": {"Rh1–Rh(s)": [2.5, 2.62, 2.88, 3.13], "C18–Rh(s)": [2.28], "O19–Rh(s)": [2.06], "C20–Rh(s)": [2.18], "H28–Rh(s)": [1.74]}, "own_bonds_Å": {"Rh1–C2": 2.19, "Rh1–C5": 2.19, "C2–C5": 1.4, "Rh1–C8": 2.19, "Rh1–C11": 2.17, "C8–C11": 1.4, "C14–C18": 1.51, "C18–O19": 1.31, "C18–C20": 1.46, "C20–C22": 1.45, "C22–C23": 1.5, "C22–O27": 1.26}, "bader_charge_e": -0.07, "bader_charges_e": {"Rh1": 0.3, "C2": -0.09, "C5": -0.08, "C8": -0.1, "C11": -0.11, "C14": 0.02, "C18": 0.65, "O19": -1.03, "C20": -0.13, "C22": 0.83, "C23": 0.0, "O27": -1.07}, "work_function_eV": {"the_layer_alone": 5.7, "with_it": 4.73}, "wavenumbers_cm-1": "633i 30 55 60 63 77 82 96 105 114 118 118 143 148 158 177 195 223 252 264 299 331 335 376 381 414 424 480 512 566 592 612 626 632 788 798 820 828 872 891 899 901 909 928 934 942 978 988 994 996 1154 1170 1186 1190 1219 1227 1298 1336 1343 1392 1397 1409 1410 1411 1422 1428 1478 1489 1519 2929 2938 2973 2996 3001 3019 3027 3035 3037 3041 3048 3088 3105 3121 3125", "to_the_nearest_spectators_Å": ["H12–H(l) 2.26", "H17–H(l) 2.35", "H17–H(l) 2.49"]}}, "notes": ["Some of the clean face's values are from a cell of another width.", "The clean face's top is no saddle."], "run_times": ["a search for a fragment's layers with the learned potential PET-MAD (162 atoms): 3,652 s on 16 vCPUs (AMD EPYC).", "anneals by molecular dynamics, and relaxations with a learned potential, and not DFT (140 atoms): 106 s on one shared H100.", "relaxations with a learned potential, and not DFT (140 atoms): 1 s on one shared H100.", "rev-vdW-DF2 relaxation of a slab in our DFT code, 4 runs (140 atoms): 114 to 231 s each on 16 vCPUs (AMD EPYC).", "rev-vdW-DF2 single point on a slab in our DFT code, with a search for lower electronic states, 4 runs (140 to 168 atoms): 77 to 1,900 s each on 16 vCPUs (AMD EPYC, Intel Xeon).", "a search for a fragment's poses with the learned potential PET-MAD (147 atoms): 2,095 s on 16 vCPUs (AMD EPYC).", "a search for a step's saddles with the learned potential PET-MAD, 2 runs (148 to 168 atoms): 6,943 to 9,142 s each on 16 vCPUs (AMD EPYC, Intel Xeon).", "a search for a fragment's poses among spectators with the learned potential PET-MAD (167 atoms): 1,694 s on 16 vCPUs (Intel Xeon).", "rev-vdW-DF2 search for a saddle and its ends in our DFT code, with the learned potential PET-MAD choosing the steps (168 atoms): 34,016 s on 16 vCPUs (Intel Xeon).", "r²SCAN+rVV10 single point on a slab in our DFT code, with a search for lower electronic states, 2 runs (140 to 168 atoms): 224 to 898 s each on 16 vCPUs (AMD EPYC, Intel Xeon).", "optB88-vdW single point on a slab in our DFT code, with a search for lower electronic states, 2 runs (140 to 168 atoms): 86 to 223 s each on 16 vCPUs (AMD EPYC, Intel Xeon).", "RPBE single point on a slab in our DFT code, with a search for lower electronic states, 2 runs (140 to 168 atoms): 63 to 113 s each on 16 vCPUs (AMD EPYC, Intel Xeon).", "rev-vdW-DF2 force constants of an adsorbate by finite differences in our DFT code, 5 runs (168 atoms): 1,940 to 7,806 s each on 16 vCPUs (AMD EPYC, Intel Xeon)."]}